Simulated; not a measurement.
{"formula": "NaBaCuF6", "space_group": "P312", "property": "effective masses", "method": {"name": "r²SCAN without spin–orbit coupling or phonons, as the bare bands' conductivity masses, averaged over each edge's carriers at 300 K", "program": "The DFT code and BoltzTraP2 26.3.1"}, "notes": ["A carrier's mass is the harmonic mean over directions.", "The distance to the next band is the least at one k-point, among the states within 0.1 eV of the edge.", "The moments are held in their order, which a real crystal may have lost at 300 K. Another order, even of nearly the same energy, can halve or double a heavy mass.", "Values are capped at 50 mₑ. A heavier mass is only rough, and the interpolation's noise can make it far too light.", "The remaining notes are on the crystal's structure and ground state.", "r²SCAN can choose the wrong magnetic order, or give one to a crystal that really has none."], "caution": "Some of these results are doubtful; see the notes after them.", "values": {"electron_mass_mₑ": 35, "electron_masses_by_direction_mₑ": {"in the ab plane": 23, "along c": "over 50"}, "electron_density_of_states_mass_mₑ": 22, "effective_density_of_conduction_states_at_300_K_per_cm3": 2.6e+21, "distance_to_the_next_conduction_band_of_its_spin_eV": 0.0, "hole_mass_mₑ": 33, "hole_masses_by_direction_mₑ": {"in the ab plane": 24, "along c": "over 50"}, "hole_density_of_states_mass_mₑ": 21, "effective_density_of_valence_states_at_300_K_per_cm3": 2.5e+21, "distance_to_the_next_valence_band_of_its_spin_eV": 0.0}, "structure": {"cell": {"a": 5.527, "c": 5.393}, "sites": [["Na", "1a", 0, 0, 0], ["Ba", "1d", "1/3", "2/3", 0.5], ["Cu", "1e", "2/3", "1/3", 0], ["F", "6l", 0.3808, 0.0597, 0.7973]], "relaxed_in": "r²SCAN", "starting_structure": "a calculated one from the Alexandria database"}, "ground_state": {"method": "r²SCAN", "program": "dft", "energy_above_hull_meV_per_atom": 36, "magnetic_order": "antiferromagnetic"}, "notes_on_the_results": {"notes": ["Electrons: 23.3 mₑ in the ab plane and over 1400 along c, with a harmonic mean of 34.6. Their density-of-states mass, with all bands and valleys, is 21.9 mₑ. At the edge's own wavevector, the next band of its spin lies 0.11 eV higher. Among the states within 0.1 eV of the edge, that vertical distance falls to zero.", "Holes: 23.5 mₑ in the ab plane and 170 along c, with a harmonic mean of 33.0. Their density-of-states mass, with all bands and valleys, is 21.4 mₑ. At the edge's own wavevector, the next band of its spin lies 0.12 eV lower. Among the states within 0.1 eV of the edge, that vertical distance falls to zero.", "The gap of these bands, 2.26 eV, is well under HSE06's, 4.27, but HSE06 can overstate the gaps of such compounds, so either may be the nearer.", "The magnetic cell is twice as large as the crystal's primitive cell. That folds the bands, so the next band can be the same one, brought from another wavevector.", "The remaining notes are on the crystal's structure and ground state.", "Without a U, the gap in r²SCAN of a compound with moments on an open d shell can be several times too narrow."], "on_the_method": {"known_error": "We have no test on magnets or on bands as narrow as its electrons' and holes', whose masses depend strongly on the functional, and whose real carriers often hop as small polarons."}}, "run_times": {"this_property": ["r²SCAN single point with band energies, 5 runs (18 atoms, 196 k-points, spin-polarised): from 25 s (bands at 2 k-points) to 2.5 min (bands at 320 k-points) on 16 vCPUs (Intel Xeon), summing to 6.7 min.", "BoltzTraP2, band interpolation and Boltzmann transport (18 atoms, 8 bands, 50 irreducible k-points): 5 s on 4 vCPUs (AMD EPYC).", "Together these used 1.8 vCPU-hours."]}}